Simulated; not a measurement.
{"formula": "SrSnO3", "space_group": "P4/mbm", "property": "spin–orbit splittings at the band edges", "method": {"name": "r²SCAN with spin–orbit coupling", "program": "dft", "known_error": "In our tests on 11 semiconductors with no atom heavier than tellurium, r²SCAN's split-off energies were typically 5% under the measured ones (in Carrier and Wei, arXiv:cond-mat/0403409), while its gaps are usually too narrow, and its spin splittings have had only one test against measurement (Sakano et al., arXiv:1205.3005)."}, "notes": ["The bands, and so the gap, were made self-consistent with spin–orbit coupling, with no atom moved.", "The crystal has an inversion, which with time reversal keeps every level twofold, so no band's spins are split.", "The remaining notes are on the crystal's structure and ground state.", "The gap of an oxide of Zn, Cd, In or tetravalent Sn in r²SCAN is often half the real one."], "values": {"r²SCAN_gap_without_the_coupling_eV": 2.41, "r²SCAN_gap_with_the_coupling_eV": 2.41, "valence_top_at": "Z", "conduction_bottom_at": "Γ", "valence_spin_splitting_meV": 0, "valence_spin_splitting_coefficient_α_eV_Å": 0, "conduction_spin_splitting_meV": 0, "conduction_spin_splitting_coefficient_α_eV_Å": 0}, "measured": ["Measured on SrSnO3 (Pnma): band gap 4.1 eV.", "Measured on SrSnO3 (Pnma): band gap 3.9 eV (powder, 295 K, UV-Vis-NIR reflectance).", "Measured on SrSnO3 (Pnma): band gap 4.16 eV."], "structure": {"cell": {"a": 5.68, "c": 4.116}, "sites": [["Sr", "2c", 0, 0.5, 0.5], ["Sn", "2a", 0, 0, 0], ["O", "2b", 0, 0, 0.5], ["O", "4g", 0.2006, 0.7006, 0]], "relaxed_in": "r²SCAN", "starting_structure": "a calculated one from the Alexandria database"}, "ground_state": {"method": "r²SCAN", "program": "dft", "energy_above_hull_meV_per_atom": 13, "magnetic_order": "none"}, "notes_on_the_results": {"notes": ["Without the coupling, the valence edge at Z has three levels within 82 meV. With it, the second pair of levels there lies 13 meV lower than the first, and the third 88 meV lower. The closest fit to one threefold level has a split-off energy of 21 meV. That doesn't count as a value, since unrelated levels can fit so small an energy by chance.", "Without the coupling, the conduction edge isn't a threefold level that lies clear of the other bands, so it gets no split-off energy.", "The remaining notes are on the crystal's structure and ground state.", "The crystal lies 13 meV per atom above another structure of this formula, a measured one (COD 9014162) in space group Pnma."]}, "run_times": {"this_property": ["r²SCAN+SOC single point with band energies (10 atoms, 72 k-points, with a search for the band edges over many further k-points): 7 s on 16 vCPUs (AMD EPYC)."]}}